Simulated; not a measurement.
{"formula": "MoSn2", "space_group": "P6_222", "property": "plasma frequency and Fermi velocity", "method": {"name": "r²SCAN", "program": "The DFT code and BoltzTraP2 26.3.1", "known_error": "In our tests on 28 metals, its plasma frequencies missed the measured ones by 13% in the median and were mostly too high, most of all in the magnets Fe and FeSn, at 1.7 and 2.6 times the measured."}, "notes": ["BoltzTraP2 interpolated the bands from 132 irreducible k-points. The sums over the Fermi surface are at 300 K, without spin–orbit coupling. The plasma frequency is Drude's, unscreened. All electrons are taken to have one mean free path λ, which isn't calculated. Correlations that make electrons heavier are left out.", "The remaining notes are on the crystal's structure and ground state.", "r²SCAN puts grey tin, the reference for Sn, about 0.1 eV per atom too far below white tin, the metal (against the real difference in Mehl et al., arXiv:2010.07168). So a metal's formation energy can be about 0.1 eV too high for each Sn atom, as our fit to measured intermetallics also finds, with a wide scatter. That changes its energy above the hull only where elemental Sn is a competing phase."], "structure": {"cell": {"a": 5.513, "c": 14.241}, "sites": [["Mo", "3a", 0, 0, 0], ["Mo", "3c", 0.5, 0, 0], ["Sn", "6f", 0.5, 0, 0.3968], ["Sn", "6j", 0.1673, 0.3346, 0.5]], "relaxed_in": "r²SCAN", "starting_structure": "a calculated one from the Materials Project"}, "values": {"plasma_frequency_eV": 2.43, "rms_fermi_velocity_1e5_m_per_s": 3.35, "resistivity_times_mean_free_path_1e-16_ohm_m2": 29.8, "lowest_plasma_frequency_eV": 1.58, "highest_plasma_frequency_eV": 2.75, "resistivity_times_mean_free_path_along_best_axis_1e-16_ohm_m2": 23.7, "resistivity_times_mean_free_path_along_worst_axis_1e-16_ohm_m2": 61.9}, "ground_state": {"method": "r²SCAN", "program": "dft", "energy_above_hull_meV_per_atom": 61, "magnetic_order": "none"}, "notes_on_the_results": {"notes": ["The plasma frequency is 2.75 eV in the ab plane and 1.58 along c, with a root mean square of 2.43.", "The resistivity times λ is 23.7 × 10⁻¹⁶ Ω m² in the ab plane and 61.9 along c, with a harmonic mean of 29.8."]}, "run_times": {"this_property": ["r²SCAN single point with band energies, 5 runs (18 atoms, 147 k-points): from 19 s (bands at 36 k-points) to 1.7 min (bands at 320 k-points) on 16 vCPUs, summing to 6.0 min.", "BoltzTraP2, band interpolation and Boltzmann transport, 3 runs (18 atoms, 7 bands): from 2 s (57 irreducible k-points) to 3 s (132 irreducible k-points) on 4 vCPUs (Intel Xeon), summing to 8 s.", "Together these used 96 vCPU-minutes."]}}